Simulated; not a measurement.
{"formula": "Sc6TeO12", "space_group": "R-3", "property": "point defect", "of": {"defect": "Mg on Sc's site"}, "method": {"name": "HSE06 supercell at one k-point, with the atoms held where r²SCAN left them after a search in PBEsol, and corrected for its size", "program": "VASP 6.6.1, with our DFT code for the band gap and the permittivities, and pydefect 0.10.1 for the correction", "known_error": "Only two deep acceptors' levels were checked, which were 0.06 and 0.13 eV deeper than measured; it binds localised holes less deeply than our study in r²SCAN, by up to 2 eV in the widest gaps."}, "notes": ["Charges from +3 to −1 were calculated, in a supercell of 114 atoms whose images lie 11.1 Å apart. There, at one mean-value k-point, away from Γ, VASP relaxed 16 defect structures with PBEsol, and then, with r²SCAN, the best at each charge that the defect held. A relaxation stops, often at its first step in the second functional, once it is predicted to gain under 4 meV more in the first or 8 meV in the second, and that gain is counted. One that runs out of steps may have up to 50 meV left. The size correction (after Kumagai and Oba) uses a static permittivity of 17.1 to 18.2 by axis.", "VASP then ran HSE06 on six of the defect's structures and on the perfect cell, with the atoms held. Those are the states that were stable in r²SCAN or might become so, and the hybrid hasn't tested any other charge. The valence-band top is the perfect cell's highest level, moved by r²SCAN's step from its k-point to the true top, and the gap of 5.4 eV is HSE06's by our DFT code. These values leave out spin–orbit coupling, which hardly changes the ground state's gap.", "The remaining notes are on the crystal's structure and ground state.", "The gap in r²SCAN is typically 20 to 30% too narrow, by our tests."], "caution": "Some of these results are doubtful; see the notes after them.", "structure": {"cell": {"a": 9.253, "c": 8.734}, "sites": [["Sc", "18f", 0.0342, 0.2491, 0.64], ["Te", "3a", 0, 0, 0], ["O", "18f", 0.0252, 0.2182, 0.3959], ["O", "18f", 0.0286, 0.1881, 0.8821]], "relaxed_in": "r²SCAN", "starting_structure": "a calculated one from the Materials Cloud three-dimensional crystals database, as copied in the data set Massive Atomic Diversity"}, "values": {"stable_charges": null, "transition_levels": null}, "ground_state": {"method": "r²SCAN", "program": "our DFT code", "energy_above_hull_meV_per_atom": 0, "magnetic_order": "none"}, "notes_on_the_results": {"notes": ["Its levels in HSE06 aren't settled, since not every run finished soundly.", "Counting from the valence-band top, the study from r²SCAN's energies, in the same gap, has (+2/+1) at 0.58 eV; (+1/0) unsettled at 0.97 eV; (0/−1) at 1.18 eV. That study's energy at a charge of 0 isn't plain r²SCAN's, whose self-interaction tends to spread a carrier. The trapped hole's energy is taken from its orbital, as calculated in the same structure without that carrier. Not all of that study's levels are settled.", "These further numbers aren't settled. By HSE06's own states, at +2, +1, 0 and −1, (+2/+1) lies 0.10 eV above the valence-band top, the metastable (0/−1) lies 0.93 eV above the valence-band top and (+1/−1) lies 1.20 eV above the valence-band top."]}, "run_times": {"this_property": ["Our DFT code, HSE06 single point with band energies (19 atoms, 3×3×3 k-mesh, bands at 5 k-points): 76 s on 16 vCPUs (AMD EPYC).", "Our DFT code, r²SCAN single point with band energies (19 atoms, 100 k-points, bands at 4 k-points): 11 s on 4 vCPUs (AMD EPYC).", "Our DFT code, r²SCAN DFPT Γ-point phonons, permittivity and Born charges with their ground state (19 atoms, 54 k-points, further k-points of its own for the field's response): 33 s on 16 vCPUs (AMD EPYC).", "pydefect, finite-size charge corrections, 30 runs: 2 to 4 s each on 4 vCPUs, summing to 72 s.", "Its runs, timed or not, include those on the perfect crystal, and the semilocal search for the defect's structures."]}}